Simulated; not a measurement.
{"material": "P6₃/mmc Mo₂GaC(0001) on P4₂/mnm TaO₂(110)", "family": "joints between two conductors", "design": {"substrate": "TaO2", "film": "Mo2GaC", "fit": 1}, "method": "One abrupt interface between two stoichiometric slabs in vacuum, at 0 K, with the film strained to the substrate. Indices are on the axes of each space group's standard setting. Each crystal was relaxed beforehand in r²SCAN+rVV10 in VASP. The learned potential PET-MAD ranked its faces and endings, and with D3 chose the arrangement, and but for magnetic metals and some other magnets set the film's thinning and inner displacements and each slab's far face, which DFT holds as they are. r²SCAN+rVV10 in our DFT code (PAW, 480 eV, dipole correction) relaxed up to 6 Å on each side of the interface, and the same atoms of each slab alone, for up to three pairs of endings. The values are those of the pair with the highest work of separation less the cost of its two cuts, which is the potential's less what the bare slabs gain in DFT.", "check_against_measurements": {"summary": "The works were compared with published values for 30 pairs. The 6 pairs of solid elements, whose values rest on estimated surface energies, were 0.27 J/m² off (root mean square), but the 24 of a metal on a carbide, nitride or boride, mostly measured as liquid drops and then raised by 28% (the median by which the solid metals' calculated surface energies exceed their liquids' measured surface tensions), were 1.3 J/m² too high on average, and their differences hardly beat predicting none (1.15 against 1.26 J/m²). The work functions of 41 faces, nearly all of elements, were 0.31 eV off, and 0.11 eV too low on average. Works between other compounds, and the distance, are unchecked. About a fifth of the library was added after this comparison: most of its magnets, ordered alloys and semimetals, every crystal of over 24 atoms, and those with Pr, Nd or a noble gas.", "properties": {"work of separation": {"bar": "missed, with an error in a change of 1.18 J/m², against a bar of 0.45 and 1.44 for predicting no change", "least_change_taken_as_resolved": "1.45 J/m²"}, "contact potential": {"bar": "missed, with an error in a change of 0.41 eV, against a bar of 0.30 and 0.82 for predicting no change", "least_change_taken_as_resolved": "0.45 eV"}}}, "warnings": ["Nothing tests how far the two crystals would react in time, or whether this interface could be grown. Other faces, endings or oxygen contents can give very different values."], "caution": "Some of these results are doubtful; see the notes after them.", "substrate": {"formula": "TaO2", "space_group": "P4_2/mnm", "lattice_lengths_A": [4.948, 4.948, 2.853], "face": "(110)", "cells_in_the_ending": 1, "outer_planes_before_relaxing": "O, Ta₂O₂ at 1.5 Å", "on_the_relaxed_bare_face": "each element's outermost atom lies at a depth of 0.0 Å for O and 1.1 Å for Ta", "bare_work_function_eV": 4.25}, "film": {"formula": "Mo2GaC", "space_group": "P6_3/mmc", "lattice_lengths_A": [3.046, 3.046, 13.104], "face": "(0001)", "cells_in_the_ending": 1, "outer_planes_before_relaxing": "Mo, C at 1.2 Å, Mo at 2.3 Å", "on_the_relaxed_bare_face": "each element's outermost atom lies at a depth of 0.0 Å for Mo, 1.1 Å for C and 4.3 Å for Ga", "note": "The lattice lengths are the unstrained crystal's, and the bare levels the strained film's.", "bare_work_function_eV": 4.73}, "fit": "12 cells of Mo₂GaC(0001) on 5 of TaO₂(110), with [1-210] along [1-1-2], in 99.8 Å² and 216 atoms; the film is strained by +4.8% and −1.2% in the plane and −2.2% along its normal", "values": {"work_of_separation_J_per_m2": 2.99, "shortest_distance_across_A": 1.97, "contact_potential_eV": 0.48}, "standard_errors": {}, "definitions": {"work_of_separation_J_per_m2": "The energy to part the interface into two relaxed slabs, with the film still strained.", "shortest_distance_across_A": "The shortest distance between an atom of the substrate and one of the film.", "contact_potential_eV": "The film's work function less the substrate's, on the bare faces that join."}, "search": ["the learned potential PET-MAD, with D3's dispersion, relaxed 32 placings of 2 pairs of endings, and has a work of separation of 3.12 J/m² for this one", "TaO₂ ends, before relaxing and in one cell of its face, in O, Ta₂O₂ at 1.5 Å", "Mo₂GaC ends, before relaxing and in one cell of its face, in Mo, C at 1.2 Å, Mo at 2.3 Å"], "other_endings": [], "bonding": "shortest distance across 1.97 Å (Mo–O, the film's atom first); contacts within 1.17 times their covalent radii and 0.7 Å of both atoms' shortest: Mo–O 9.0 per nm² at 1.97–2.53 Å, Mo–Ta 10.0 per nm² at 2.80–3.17 Å", "structure": {"cell_A": [[-5.707, 6.998, 0.0], [-8.56, -6.998, 0.0], [0.0, 0.0, 40.32]], "symbols": "O Ta Ta O O O O Ta Ta O O O O Ta Ta O O O O Ta Ta O O O O Ta Ta O O O O Ta Ta O O O O Ta Ta O O O O Ta Ta O O O O Ta Ta O O O O Ta Ta O O O O Ta Ta O O O O Ta Ta O O O O Ta Ta O O O O Ta Ta O O O O Ta Ta O O O O Ta Ta O O O O Ta Ta O O O O Ta Ta O O O O Ta Ta O O O O Ta Ta O O O Ga Mo C Mo Ga Mo C Mo Ga Mo C Mo Ga Mo C Mo Ga Mo C Mo Ga Mo C Mo Ga Mo C Mo Ga Mo C Mo Ga Mo C Mo Ga Mo C Mo Ga Mo C Mo Ga Mo C Mo Ga Mo C Mo Ga Mo C Mo Ga Mo C Mo Ga Mo C Mo Ga Mo C Mo Ga Mo C Mo Ga Mo C Mo Ga Mo C Mo Ga Mo C Mo Ga Mo C Mo Ga Mo C Mo Ga Mo C Mo", "substrate_atoms": 120, "positions_from_the_learned_potential_A": [[-11.41, 0.0, 7.46], [-5.7, -3.51, 9.03], [-9.98, -0.01, 8.71], [-9.98, 2.08, 8.59], [-4.27, -2.1, 8.57], [-11.41, -0.01, 10.2], [-5.71, -3.5, 10.88], [-11.41, -0.0, 12.34], [-9.99, 3.5, 12.42], [-4.28, -1.51, 12.29], [-9.99, 1.5, 12.28], [-5.71, -3.5, 13.87], [-11.41, 0.0, 14.37], [-5.84, -3.49, 15.91], [-9.92, 0.11, 15.83], [-10.03, 2.13, 15.82], [-4.35, -2.04, 15.83], [-11.42, -0.01, 17.0], [-5.89, -3.49, 17.98], [-11.38, 0.28, 19.83], [-4.53, -3.58, 19.54], [-4.37, -1.48, 19.65], [-9.91, 1.48, 19.0], [-6.13, -2.95, 20.76], [-8.56, 0.0, 7.46], [-8.55, 3.49, 9.03], [-7.13, -0.01, 8.71], [-7.13, 2.08, 8.59], [-7.13, 4.9, 8.57], [-8.56, -0.01, 10.2], [-8.56, 3.5, 10.88], [-8.56, -0.0, 12.34], [-7.13, 3.5, 12.42], [-7.13, 5.49, 12.29], [-7.14, 1.5, 12.28], [-8.56, 3.5, 13.87], [-8.56, 0.0, 14.37], [-8.47, 3.53, 15.92], [-6.91, 0.01, 15.93], [-7.18, 1.95, 15.7], [-7.11, 5.06, 15.7], [-8.53, 0.09, 17.07], [-8.96, 3.66, 17.84], [-8.45, 0.29, 19.77], [-7.21, 3.53, 18.72], [-7.12, 5.49, 19.07], [-7.09, 1.56, 18.95], [-8.42, 3.33, 20.27], [-5.7, 0.0, 7.46], [-5.7, 3.49, 9.03], [-4.27, -0.01, 8.71], [-4.27, 2.08, 8.59], [-4.27, 4.9, 8.57], [-5.7, -0.01, 10.2], [-5.71, 3.5, 10.88], [-5.71, -0.0, 12.34], [-4.28, 3.5, 12.42], [-12.84, -1.51, 12.29], [-4.28, 1.5, 12.28], [-5.71, 3.5, 13.87], [-5.71, 0.0, 14.37], [-5.82, 3.48, 15.91], [-4.26, -0.01, 15.93], [-4.25, 2.07, 15.82], [-4.25, 4.88, 15.8], [-5.63, 0.07, 17.43], [-5.4, 3.5, 17.86], [-5.69, 0.13, 19.62], [-4.22, 3.67, 19.53], [-12.65, -1.38, 19.19], [-4.15, 1.59, 19.79], [-5.96, 3.54, 20.29], [-2.85, 0.0, 7.46], [-11.4, -3.51, 9.03], [-1.42, -0.01, 8.71], [-9.98, -4.92, 8.59], [-9.98, -2.1, 8.57], [-2.85, -0.01, 10.2], [-11.41, -3.5, 10.88], [-2.85, -0.0, 12.34], [-9.99, -3.5, 12.42], [-9.99, -1.51, 12.29], [-1.43, 1.5, 12.28], [-11.41, -3.5, 13.87], [-2.85, 0.0, 14.37], [-11.3, -3.51, 15.85], [-1.64, 0.01, 15.95], [-9.97, -5.04, 15.78], [-9.98, -1.95, 15.88], [-2.87, 0.06, 17.49], [-2.84, 3.45, 17.89], [-2.8, -0.03, 19.75], [-9.86, -2.84, 18.86], [-9.93, -0.99, 19.06], [-1.26, 1.37, 19.69], [-11.02, -3.23, 20.33], [-14.26, 0.0, 7.46], [-8.55, -3.51, 9.03], [-12.83, -0.01, 8.71], [-7.13, -4.92, 8.59], [-7.13, -2.1, 8.57], [-5.7, 6.99, 10.2], [-8.56, -3.5, 10.88], [-5.71, 7.0, 12.34], [-7.13, -3.5, 12.42], [-7.13, -1.51, 12.29], [-7.14, -5.49, 12.28], [-8.56, -3.5, 13.87], [-8.56, -7.0, 14.37], [-8.56, -3.51, 15.82], [-12.93, -0.08, 15.85], [-7.12, -5.05, 15.8], [-7.17, -1.96, 15.84], [-5.74, 6.88, 17.12], [-8.49, -3.7, 17.82], [-5.71, 6.78, 19.73], [-7.17, -4.08, 19.41], [-7.23, -1.05, 19.17], [-7.28, -5.9, 18.88], [-8.61, -3.1, 20.32], [-11.43, -1.07, 32.86], [-10.01, 0.09, 30.8], [-11.69, 0.67, 29.66], [-11.46, -1.09, 28.51], [-10.05, 0.06, 26.47], [-11.41, -1.1, 24.48], [-11.66, 0.65, 23.41], [-9.99, 0.13, 22.21], [-7.15, 2.43, 32.86], [-5.73, 3.59, 30.8], [-7.41, 4.17, 29.66], [-7.18, 2.41, 28.51], [-5.77, 3.56, 26.47], [-7.17, 2.44, 24.43], [-7.44, 4.2, 23.23], [-5.69, 3.65, 22.25], [-8.34, -0.48, 32.86], [-6.92, 0.68, 30.8], [-8.59, 1.25, 29.66], [-8.37, -0.51, 28.51], [-6.96, 0.64, 26.47], [-8.31, -0.54, 24.44], [-8.58, 1.28, 23.36], [-6.93, 0.62, 22.16], [-9.53, -3.4, 32.86], [-8.1, -2.24, 30.8], [-9.78, -1.66, 29.66], [-9.56, -3.43, 28.51], [-8.15, -2.27, 26.47], [-9.54, -3.5, 24.31], [-9.77, -1.68, 23.25], [-8.14, -2.18, 22.17], [-4.06, 3.02, 32.86], [-11.2, -2.82, 30.8], [-4.31, 4.75, 29.66], [-4.09, 2.99, 28.51], [-11.24, -2.86, 26.47], [-4.05, 2.94, 24.4], [-4.34, 4.79, 23.39], [-11.31, -2.79, 22.25], [-5.25, 0.1, 32.86], [-3.82, 1.26, 30.8], [-5.5, 1.83, 29.66], [-5.28, 0.07, 28.51], [-3.87, 1.22, 26.47], [-5.28, 0.06, 24.41], [-5.53, 1.85, 23.25], [-3.96, 1.19, 21.99], [-6.43, -2.82, 32.86], [-5.01, -1.66, 30.8], [-6.69, -1.08, 29.66], [-6.46, -2.84, 28.51], [-5.06, -1.69, 26.47], [-6.49, -2.87, 24.31], [-6.61, -1.14, 23.14], [-4.79, -1.5, 21.77], [-7.62, -5.73, 32.86], [-6.2, -4.57, 30.8], [-7.88, -4.0, 29.66], [-7.65, -5.76, 28.51], [-6.25, -4.61, 26.47], [-7.65, -5.67, 24.37], [-7.91, -4.07, 23.02], [-6.11, -4.7, 22.01], [-2.15, 0.68, 32.86], [-9.29, -5.15, 30.8], [-2.41, 2.42, 29.66], [-2.18, 0.66, 28.51], [-9.34, -5.19, 26.47], [-2.22, 0.71, 24.37], [-2.42, 2.36, 23.06], [-9.34, -5.4, 21.92], [-3.34, -2.23, 32.86], [-1.92, -1.07, 30.8], [-3.6, -0.5, 29.66], [-3.37, -2.26, 28.51], [-1.96, -1.11, 26.47], [-3.42, -2.28, 24.38], [-3.63, -0.48, 23.26], [-1.9, -0.97, 22.18], [-10.24, 1.85, 32.86], [-8.82, 3.01, 30.8], [-4.79, -3.41, 29.66], [-10.27, 1.82, 28.51], [-8.86, 2.97, 26.47], [-10.29, 1.88, 24.45], [-4.8, -3.38, 23.17], [-8.83, 2.97, 22.17], [-5.96, 5.35, 32.86], [-13.1, -0.49, 30.8], [-0.51, 0.08, 29.66], [-5.99, 5.32, 28.51], [-13.14, -0.52, 26.47], [-6.02, 5.34, 24.46], [-0.5, 0.13, 23.32], [-13.06, -0.42, 22.18]], "relaxed_positions_A": [[-11.41, 0.0, 7.46], [-5.7, -3.51, 9.03], [-9.98, -0.01, 8.71], [-9.98, 2.08, 8.59], [-4.27, -2.1, 8.57], [-11.41, -0.01, 10.2], [-5.71, -3.5, 10.88], [-11.41, -0.0, 12.34], [-9.99, 3.5, 12.42], [-4.28, -1.51, 12.29], [-9.99, 1.5, 12.28], [-5.71, -3.5, 13.87], [-11.41, 0.0, 14.37], [-5.73, -3.52, 15.96], [-9.92, 0.06, 15.82], [-10.02, 2.09, 15.78], [-4.37, -2.03, 15.81], [-11.42, 0.01, 17.02], [-5.76, -3.54, 17.98], [-11.39, 0.05, 19.7], [-4.46, -3.62, 19.56], [-4.31, -1.5, 19.7], [-9.94, 1.35, 19.0], [-6.04, -2.96, 20.77], [-8.56, 0.0, 7.46], [-8.55, 3.49, 9.03], [-7.13, -0.01, 8.71], [-7.13, 2.08, 8.59], [-7.13, 4.9, 8.57], [-8.56, -0.01, 10.2], [-8.56, 3.5, 10.88], [-8.56, -0.0, 12.34], [-7.13, 3.5, 12.42], [-7.13, 5.49, 12.29], [-7.14, 1.5, 12.28], [-8.56, 3.5, 13.87], [-8.56, 0.0, 14.37], [-8.46, 3.53, 15.92], [-6.92, -0.04, 15.94], [-7.19, 1.89, 15.76], [-7.05, 5.08, 15.73], [-8.53, -0.02, 17.09], [-8.95, 3.61, 17.86], [-8.49, 0.08, 19.64], [-7.21, 3.46, 18.69], [-7.1, 5.44, 19.01], [-7.13, 1.46, 18.97], [-8.39, 3.3, 20.28], [-5.7, 0.0, 7.46], [-5.7, 3.49, 9.03], [-4.27, -0.01, 8.71], [-4.27, 2.08, 8.59], [-4.27, 4.9, 8.57], [-5.7, -0.01, 10.2], [-5.71, 3.5, 10.88], [-5.71, -0.0, 12.34], [-4.28, 3.5, 12.42], [-12.84, -1.51, 12.29], [-4.28, 1.5, 12.28], [-5.71, 3.5, 13.87], [-5.71, 0.0, 14.37], [-5.84, 3.46, 15.91], [-4.25, 0.05, 15.9], [-4.28, 2.02, 15.8], [-4.27, 4.93, 15.82], [-5.64, 0.01, 17.4], [-5.44, 3.4, 17.86], [-5.66, 0.08, 19.67], [-4.27, 3.67, 19.51], [-12.78, -1.42, 19.1], [-4.16, 1.58, 19.73], [-5.98, 3.5, 20.29], [-2.85, 0.0, 7.46], [-11.4, -3.51, 9.03], [-1.42, -0.01, 8.71], [-9.98, -4.92, 8.59], [-9.98, -2.1, 8.57], [-2.85, -0.01, 10.2], [-11.41, -3.5, 10.88], [-2.85, -0.0, 12.34], [-9.99, -3.5, 12.42], [-9.99, -1.51, 12.29], [-1.43, 1.5, 12.28], [-11.41, -3.5, 13.87], [-2.85, 0.0, 14.37], [-11.27, -3.5, 15.91], [-1.63, -0.01, 15.92], [-9.94, -5.08, 15.78], [-10.02, -1.89, 15.71], [-2.9, -0.02, 17.45], [-3.04, 3.38, 17.89], [-2.75, 0.0, 19.63], [-9.9, -3.37, 18.76], [-9.95, -1.33, 19.03], [-1.34, 1.55, 19.2], [-11.09, -3.25, 20.32], [-14.26, 0.0, 7.46], [-8.55, -3.51, 9.03], [-12.83, -0.01, 8.71], [-7.13, -4.92, 8.59], [-7.13, -2.1, 8.57], [-5.7, 6.99, 10.2], [-8.56, -3.5, 10.88], [-5.71, 7.0, 12.34], [-7.13, -3.5, 12.42], [-7.13, -1.51, 12.29], [-7.14, -5.49, 12.28], [-8.56, -3.5, 13.87], [-8.56, -7.0, 14.37], [-8.67, -3.49, 15.89], [-12.93, -0.09, 15.85], [-7.09, -4.98, 15.77], [-7.12, -2.04, 15.81], [-5.73, 6.97, 17.14], [-8.23, -3.64, 17.82], [-5.8, 6.9, 19.62], [-7.1, -4.03, 19.44], [-7.14, -1.2, 19.18], [-7.17, -5.87, 18.9], [-8.64, -3.29, 20.41], [-11.4, -1.01, 32.85], [-9.98, 0.15, 30.79], [-11.66, 0.72, 29.65], [-11.43, -1.04, 28.5], [-10.02, 0.12, 26.45], [-11.42, -1.02, 24.48], [-11.64, 0.68, 23.38], [-9.99, 0.16, 22.15], [-7.12, 2.49, 32.85], [-5.7, 3.65, 30.79], [-7.38, 4.22, 29.65], [-7.15, 2.46, 28.5], [-5.74, 3.61, 26.45], [-7.15, 2.47, 24.42], [-7.39, 4.29, 23.23], [-5.71, 3.67, 22.25], [-8.31, -0.43, 32.85], [-6.89, 0.73, 30.79], [-8.57, 1.31, 29.65], [-8.34, -0.45, 28.5], [-6.93, 0.7, 26.45], [-8.29, -0.44, 24.46], [-8.57, 1.3, 23.32], [-6.92, 0.62, 22.12], [-9.5, -3.34, 32.85], [-8.08, -2.18, 30.79], [-9.76, -1.61, 29.65], [-9.53, -3.37, 28.5], [-8.12, -2.22, 26.45], [-9.5, -3.38, 24.42], [-9.79, -1.59, 23.3], [-8.27, -2.21, 22.2], [-4.03, 3.07, 32.85], [-11.17, -2.76, 30.79], [-4.29, 4.81, 29.65], [-4.06, 3.05, 28.5], [-11.21, -2.8, 26.45], [-4.06, 3.01, 24.43], [-4.31, 4.82, 23.32], [-11.24, -2.78, 22.25], [-5.22, 0.16, 32.85], [-3.8, 1.32, 30.79], [-5.48, 1.89, 29.65], [-5.25, 0.13, 28.5], [-3.84, 1.28, 26.45], [-5.23, 0.12, 24.38], [-5.53, 1.87, 23.25], [-3.94, 1.25, 21.97], [-6.41, -2.76, 32.85], [-4.99, -1.6, 30.79], [-6.66, -1.02, 29.65], [-6.44, -2.79, 28.5], [-5.03, -1.63, 26.45], [-6.4, -2.77, 24.29], [-6.67, -1.1, 23.11], [-4.83, -1.53, 21.92], [-7.6, -5.67, 32.85], [-6.18, -4.51, 30.79], [-7.85, -3.94, 29.65], [-7.63, -5.7, 28.5], [-6.22, -4.55, 26.45], [-7.6, -5.66, 24.41], [-7.75, -3.98, 23.18], [-6.06, -4.72, 22.01], [-2.13, 0.74, 32.85], [-9.27, -5.1, 30.79], [-2.38, 2.47, 29.65], [-2.16, 0.71, 28.5], [-9.31, -5.13, 26.45], [-2.17, 0.77, 24.35], [-2.41, 2.44, 23.19], [-9.19, -5.07, 22.12], [-3.32, -2.18, 32.85], [-1.89, -1.02, 30.79], [-3.57, -0.44, 29.65], [-3.35, -2.2, 28.5], [-1.94, -1.05, 26.45], [-3.34, -2.17, 24.37], [-3.55, -0.39, 23.23], [-1.86, -0.88, 22.13], [-10.21, 1.91, 32.85], [-8.79, 3.07, 30.79], [-4.76, -3.36, 29.65], [-10.24, 1.88, 28.5], [-8.83, 3.03, 26.45], [-10.23, 1.89, 24.48], [-4.76, -3.4, 23.22], [-8.82, 3.03, 22.19], [-5.93, 5.41, 32.85], [-13.07, -0.43, 30.79], [-0.48, 0.14, 29.65], [-5.96, 5.38, 28.5], [-13.11, -0.47, 26.45], [-5.98, 5.43, 24.44], [-0.47, 0.22, 23.25], [-13.06, -0.38, 22.14]], "largest_force_eV_per_A": 0.06}, "notes_on_the_results": {"warnings": ["Alone, the slab of TaO₂ has rearranged, moving an atom of O by 1.3 Å. Its bare levels are that slab's, and the work is measured against it."]}, "run_times": ["structure search with the learned potential PET-MAD and D3 (216 atoms): 793 s on 16 vCPUs (Intel Xeon).", "r²SCAN+rVV10 relaxation of a slab in our DFT code, 4 runs (96 to 216 atoms): 152 to 1,822 s each on 16 vCPUs (Intel Xeon).", "r²SCAN+rVV10 single point of a slab in our DFT code (216 atoms): 336 s on 60 vCPUs (Intel Xeon).", "r²SCAN+rVV10 single point of a slab in our DFT code, 2 runs (96 to 120 atoms): 106 to 176 s each on 16 vCPUs (Intel Xeon)."]}